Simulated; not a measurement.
{"formula": "ZrFe2", "space_group": "Fd-3m", "property": "the elastic constants, and the bulk, shear and Young's moduli", "method": {"name": "small strains, starting from the crystal as relaxed in PBE+D3", "program": "our DFT code", "run_in": "PBE+D3", "as_run": ["Our DFT code strained the relaxed crystal, in PBE+D3."], "in_general": "The cell is strained slightly along each independent direction, its atoms are relaxed, and the elastic constants are read from the stresses, in the ground state's own method and magnetic order. The moduli are Hill's means for a dense polycrystal at 0 K. They say how a perfect crystal gives at first, and nothing of when it yields or breaks. Our DFT code, VASP or ABINIT gives the forces and stresses, and our own scripts fit the constants to them. Outside our DFT code they also relax the atoms, and they correct VASP's stress for its cutoff."}, "notes": ["Our DFT code strained the relaxed crystal, in PBE+D3."], "values": {"bulk_modulus_in_GPa": 167, "shear_modulus_in_GPa": 74, "Young's_modulus_in_GPa": 193}, "structure": {"origin_choice": 2, "cell": {"a": 6.955}, "sites": [["Zr", "8a", 0.125, 0.125, 0.125], ["Fe", "16d", 0.5, 0.5, 0.5]], "relaxed_in": "PBE+D3", "starting_structure": "a measured one from the Crystallography Open Database"}, "notes_on_the_results": {"notes": ["Elastic constants in GPa (atoms relaxed under strains of about 2%): C₁₁ = 243, C₁₂ = 129, C₄₄ = 88.2.", "A polycrystal, by Hill's mean: bulk modulus 167 GPa, shear modulus 74.0 GPa, Young's modulus 193 GPa, Poisson's ratio 0.31."]}, "run_times": {"this_calculation": ["Our DFT code, PBE+D3 relaxation in a fixed cell for the elastic constants, 3 runs (6 atoms, 14×14×14 k-mesh, spin-polarised): from 9 s (1 step) to 37 s (3 steps) on 16 vCPUs (AMD EPYC), summing to 83 s."]}}